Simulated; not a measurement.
{"formula": "Co2Ni", "space_group": "Pnma", "property": "magnetic ground state among collinear orders", "method": {"name": "r²SCAN", "program": "dft", "known_error": "On metals of V to Ni other than oxides and halides in our tests, it told rightly whether a magnet has a net moment or is an antiferromagnet in 82 of 96, made strong magnets' net moments 14% too large on average, and gave moments to 13 of 22 that have no magnetic order. Its competing phases and elements may have used one too. Put on one zero, their energies agreed within 0.13 meV per atom in nine of ten, but about one magnetic run in fifty ended in another state."}, "notes": ["The moments are spins alone, and a site's is that within a sphere whose radius is about 0.4 of its atom's shortest bond.", "A label such as Co1 counts that element's sites, in the structure's order.", "Moments that are too large can reverse the polarisation's sign, as they do in iron.", "r²SCAN puts the magnetic metals Cr, Fe and Co too low in energy beside many of their compounds, so one that has been made can seem unstable, most of all where that element is among its competing phases.", "In our tests r²SCAN made most magnetic metals' net moments too large, a few by over half. A weak moment can be several times too large, and even a large one may not be real."], "caution": "Some of these results are doubtful; see the notes after them.", "structure": {"cell": {"a": 4.923, "b": 3.527, "c": 7.378}, "sites": [["Co", "4c", 0.1245, 0.25, 0.0847], ["Co", "4c", 0.1238, 0.25, 0.7532], ["Ni", "4c", 0.1234, 0.25, 0.419]], "relaxed_in": "r²SCAN", "starting_structure": "a calculated one from the Alexandria database"}, "values": {"magnetic_order": "ferromagnetic", "kind_of_order_is_decided_in_this_method": true, "net_moment_μB_per_formula_unit": 4.37, "magnetisation_T": 1.59, "site_moments_μB": {"Co1": 2.01, "Co2": 1.95, "Ni": 0.71}, "spin_polarisation_at_fermi_level_percent": -68, "list_of_orders": [{"order": "parallel spins", "energy_meV_per_magnetic_atom": 0}, {"order": "spins opposed in all of the Ni–Ni pairs at 2.45 Å, none of the Co2–Co2 pairs at 2.46 Å and 2/5 of the Co1–Ni pairs at 2.47 Å (0.3 μB on Ni)", "energy_meV_per_magnetic_atom": 163}, {"order": "spins opposed in half of the Ni–Ni pairs at 2.45 Å, none of the Co2–Co2 pairs at 2.46 Å and 1/5 of the Co1–Ni pairs at 2.47 Å (0.4 μB on Ni)", "energy_meV_per_magnetic_atom": 181}]}, "ground_state": {"method": "r²SCAN", "program": "dft", "energy_above_hull_meV_per_atom": 23}, "notes_on_the_results": {"notes": ["By their coarse meshes of k-points, the list's energies can be several meV off.", "The polarisation is averaged over about 0.1 eV, and is negative since it favours the minority spin.", "Another structure of this formula, one from Alexandria in space group Cmcm, lies 8 meV per atom below the crystal.", "This is the lowest state found from 29 collinear starts. The list's distances and energies, per Co or Ni atom, are from rougher runs with fewer k-points, on the structure relaxed from parallel spins. With the two compared states relaxed and with the full k-points, the best other state of this shape (spins opposed in half of the Ni–Ni pairs at 2.45 Å, none of Co2–Co2 at 2.46 Å and 1/5 of Co1–Ni at 2.47 Å) lies 162 meV per Co or Ni atom higher. One opposed order ends in a cell of another shape, which differs from this one by a strain of up to 11%, and lies 135 meV per Co or Ni atom above this state. That isn't a coupling of the spins. The list leaves out further states, from +184 up."]}}